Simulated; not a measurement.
{"step": "Ir(CH2CHCHCH2)(Cp)* → Ir(CH2CHCHCH2)* + (Cp)*", "covered_by": "H*, 10 in the cell, or 5.5 a nm²", "abbreviations": {"Cp": "cyclopentadienyl, C5H5"}, "face": "Ir(211)", "about": "Part of a network of reactions for the thermal atomic layer deposition of Ir on itself. The slab was cut from the crystal at rev-vdW-DF2's lattice (a = 3.859 Å), and is 8.5 Å thick, with its lowest 50% of atoms held. It has (111) terraces three atoms wide, between (100) steps. In rev-vdW-DF2's tests of this slab with Cl, CO and an adatom, a finer k-mesh than the energies' moved an energy of adsorption by up to 0.008 eV (0.4%), a wider cell (where the site was the same) by 0.009 eV (0.5%), and more held layers by 0.02 eV (1.2%), where the percentages are of those energies' mean size.", "method": "Plane-wave PAW DFT in our DFT code. rev-vdW-DF2 made the structures and vibrations, from starts that learned potentials proposed, and r²SCAN+rVV10, optB88-vdW and RPBE are single points on those structures. optB88-vdW is close kin to rev-vdW-DF2, so their agreement shows little. RPBE has no dispersion, so it binds large fragments too weakly, to the slab and to each other. A star marks what is adsorbed. Energies are electronic, with no zero-point energy unless they say so. PET-MAD ran with D3 dispersion. The slab is Ir120, with its lowest 60 atoms held, in a cell of 1.82 nm² by 25 Å, with a dipole correction. Its k-mesh is 2×2 shifted for structures and 2×2 shifted for energies, which are extrapolated from a Gaussian smearing of 0.2 eV. Each energy had a search for lower electronic states. rev-vdW-DF2's also tested for a magnet, and the other methods have spin only where it found one. In a bond or a structure the slab's atoms are marked (s) and the layer's (l), and z is from the slab's highest atom under the layer alone. Atoms count as bonded within 1.22 times the sum of their covalent radii plus 0.1 Å, and hollows of different stacking aren't told apart. Wavenumbers are with the slab held still, so by the reduced mass the stretch of a bond to one of its atoms is too low, by up to about half where that atom is much the lighter. The layer is held still too, so the stretch of a heavy atom's bond to one of its light atoms can be several times too low. The layer's copies are spectators, and whatever the equation names is added to them. Every structure has that same count, which stay whole on the slab but are arranged anew, and its energy is taken against the layer alone, as its own search arranged it, which needn't be the lowest way. What is added can squeeze the spectators into the rest of a small cell, which can cost more than on a wide face at this coverage. Only a metal atom that is added, bare or in a complex, may bond to spectators, and not if one of its ligands is their like. Any other bond to one counts as another species, and so as another step. Whether such a layer would form, or last at a process's temperature, isn't tested here. Each reactant and product is at its lowest found, in a cell of its own with the whole layer. But Ir(CH2CHCHCH2)(Cp)* was sought by landing the free molecule, so a lower form may lie behind a barrier. A path may pass through such a form, and the values still count from the given one.", "the_layer_alone_in_rev-vdW-DF2": {"copies_by_their_bonds": {"H to 2 Ir": 10}}, "search": "The learned potential PET-MAD began 32 scans, tried tops in 96 further arrangements of the spectators, and refined the lowest. A further search put DFT's top on the clean face among the spectators. Another search began from a low pose of Ir(CH2CHCHCH2)(Cp)* that DFT had relaxed. DFT tried only the lowest few paths, and a lower one may exist. Moves between sites, of the spectators too, are taken to be faster than the step.", "known_errors": ["Against 15 barriers of small molecules on Ru, Rh, Ir and NiAl, derived from measurements (three are those of functionals that match molecular beams, one of them RPBE), the mean absolute error was 0.41 eV (46% of the mean size) in rev-vdW-DF2, 0.50 (55%) in r²SCAN+rVV10, 0.35 (39%) in optB88-vdW and 0.16 (18%) in RPBE. On average rev-vdW-DF2 put the 7 from the gas 0.56 eV (77%) too low, the 5 splittings on the surface 0.29 eV (31%) too low and the 3 recombinations 0.28 eV (22%) too high. In rev-vdW-DF2, 29 differences between them of over 0.2 eV (0.87 on average) were 58% off, and 86% had the right sign. So rev-vdW-DF2 missed our pass mark (0.2 eV and 25%, with differences under 50% off and 85% right in sign). RPBE met it. Trends between faces are barely tested. No measured case had a halogen, a precursor or a large ligand, or was on Mo or a silicide.", "In all 26 whole reactions that were checked against tabulated enthalpies (of metal halides, carbonyls and RuO₄), all four methods put the way from the gaseous precursor to the film too far uphill, by a mean 1.6 to 1.9 eV a molecule (47% to 57% of the mean size). Their spread doesn't show this error, and how it's shared among the steps is unknown.", "That check is of clean faces. Among spectators only two values were checked, water's binding among O on Ru and CO's barrier to burning among O on Rh (with 0.44 of a layer, against the measured 0.5), and the mean absolute error was 0.18 eV (20% of the mean size) in rev-vdW-DF2, 0.33 (37%) in r²SCAN+rVV10, 0.18 (21%) in optB88-vdW and 0.27 (30%) in RPBE. These are too few for a pass.", "A lower arrangement may exist. A fragment that is no step's reactant has seldom had such a start.", "Of 161 random states and tops on covered faces, a search twice as long from another seed found one lower by over 0.1 eV for 29 (18%), by 1.12 eV at most, and only a higher one for 25. It found one for 1 of the 2 that had none.", "In 14 random cases with no spin in the narrower cells, VASP's r²SCAN+rVV10 gave the saddles' heights over their two ends within 0.008 eV of this program's on average (1.0% of their mean size), and 0.04 eV at worst."], "outcome": "The top is a saddle that was converged on DFT's forces, with a negative curvature along its mode. DFT relaxations from its two sides gave the structures before and after it. Those could stop at 0.05 eV/Å, so either may be a shelf and no true minimum. It's the highest point of a path of several stages, not all of which DFT followed. The reactants are still whole on both sides of this saddle, so it only changes how they're bound. A further search went on from there towards the products, and its top lies 1.57 eV lower in rev-vdW-DF2.", "top_above_the_reactants_eV": {"covered": {"rev-vdW-DF2": 1.52, "r²SCAN+rVV10": 1.57, "optB88-vdW": 1.56, "RPBE": 2.02, "range": "0.50 eV, 30% of their mean size (0.05 eV without RPBE)"}, "clean": {"rev-vdW-DF2": 0.04, "r²SCAN+rVV10": 0.05, "optB88-vdW": 0.02, "RPBE": 0.05}}, "top_above_the_free_molecule_eV": {"covered": {"rev-vdW-DF2": -1.8, "r²SCAN+rVV10": -2.29, "optB88-vdW": -1.73, "RPBE": 0.84, "range": "3.13 eV, 188% of their mean size (0.56 eV without RPBE)", "signs": "differ, but only by RPBE's"}, "clean": {"rev-vdW-DF2": -4.42, "r²SCAN+rVV10": -5.06, "optB88-vdW": -4.27, "RPBE": -1.79}}, "rise_of_the_top_from_the_clean_face_eV": {"rev-vdW-DF2": 2.62, "r²SCAN+rVV10": 2.77, "optB88-vdW": 2.54, "RPBE": 2.62, "range": "0.23 eV, 9% of their mean size (0.23 eV without RPBE)", "signs": "agree"}, "entrance": "PET-MAD pressed the molecule through the layer onto the slab and lifted it off in several ways, and DFT relaxed only the highest point of the lowest one or two, with the height of its centre held and springs that keep its bonds from stretching far, which can raise it. A point whose layer then moved by over 0.8 Å is passed over, so the easiest way in may be lower. It lay 4.2 Å from the slab, and at -0.37 eV against the free molecule in rev-vdW-DF2. So no clear barrier over the gas was seen, but the potential may hide one further in.", "rates": {"about": "By transition-state theory, at kT/h over the highest in free energy of the top and the two sides, with no tunnelling, diffusion or count of equivalent paths. Where two fragments meet, a constant is per site, and is to be multiplied by both coverages. The adsorbate's atoms vibrate harmonically on a rigid slab, with imaginary modes and those under 50 cm⁻¹ raised to that, which understates the entropy of what is loosely bound. They leave out the layer's own vibrations and the entropy of its arrangements. The products apart have no energy here, so no rise to them is counted.", "°C": [200, 300, 400], "forward": {"rev-vdW-DF2_zero_point_change_to_the_top_eV": -0.14, "rev-vdW-DF2_prefactor_over_the_top_at_300_°C_per_s": "1.0e+12", "log10_rate_constant_per_s": {"rev-vdW-DF2": [-2.7, -0.1, 1.7], "r²SCAN+rVV10": [-3.2, -0.6, 1.3], "optB88-vdW": [-3.2, -0.5, 1.4], "RPBE": [-8.1, -4.6, -2.1], "range": [5.4, 4.5, 3.8], "range_without_RPBE": [0.5, 0.5, 0.4]}}, "from_the_gas": {"about": "Of an ideal gas that is trapped at every collision, and then either leaves or takes this step, on 15 sites a nm². It assumes a free way to where the path begins, which may be a ready hole in the layer, so the real chance may be orders of magnitude lower.", "collisions_per_site_and_s_at_10_Pa": [4600.0, 4200.0, 3800.0], "log10_chance_per_collision_if_the_way_in_is_free": {"rev-vdW-DF2": [0.0, 0.0, 0.0], "r²SCAN+rVV10": [0.0, 0.0, 0.0], "optB88-vdW": [0.0, 0.0, 0.0], "RPBE": [-14.5, -13.0, -11.9], "range": [14.5, 13.0, 11.9], "range_without_RPBE": [0.0, 0.0, 0.0]}}}, "in_rev-vdW-DF2": {"apart": {"Ir(CH2CHCHCH2)(Cp)*": "Ir to 3 Ir; C to 1 Ir (×3)"}, "along_the_path": {"before": {"eV_against_the_top_on_the_structures_mesh": -0.02, "parting_Ir1–C12_Å": 2.11, "bonded": "Ir to 3 Ir; C to 1 Ir (×4)"}, "top": {"eV_against_the_top_on_the_structures_mesh": 0.0, "parting_Ir1–C12_Å": 2.13, "bonded": "Ir to 3 Ir; C to 1 Ir (×4)"}, "after": {"eV_against_the_top_on_the_structures_mesh": -0.56, "parting_Ir1–C12_Å": 2.34, "bonded": "Ir to 4 Ir; C to 1 Ir (×4); C to 2 Ir"}}, "at_the_top": {"bonds_to_the_slab_Å": {"Ir1–Ir(s)": [2.6, 2.73, 2.75], "C2–Ir(s)": [2.1], "C9–Ir(s)": [2.08], "C16–Ir(s)": [2.16], "C18–Ir(s)": [2.1]}, "own_bonds_Å": {"Ir1–C5": 2.26, "C2–C5": 1.5, "Ir1–C7": 2.21, "C5–C7": 1.42, "C7–C9": 1.49, "Ir1–C12": 2.13, "C12–C14": 1.43, "C14–C16": 1.48, "C16–C18": 1.51, "Ir1–C20": 2.19, "C12–C20": 1.45, "C18–C20": 1.5}, "bader_charge_e": -0.1, "bader_charges_e": {"Ir1": 0.3, "C2": -0.15, "C5": -0.06, "C7": -0.07, "C9": -0.14, "C12": -0.09, "C14": -0.05, "C16": -0.1, "C18": -0.11, "C20": -0.06}, "work_function_eV": {"the_layer_alone": 5.71, "with_it": 4.69}, "wavenumbers_cm-1": "98i 50 76 104 128 136 164 183 197 249 277 333 361 408 439 461 495 542 560 588 601 697 752 755 782 805 823 852 868 873 895 909 934 942 989 994 1009 1025 1046 1078 1100 1142 1163 1199 1203 1255 1316 1326 1331 1347 1367 1420 2771 2877 2918 2940 2946 2977 2991 3018 3084 3094 3104", "to_the_nearest_spectators_Å": ["H4–H(l) 2.28", "H21–H(l) 2.66", "C16–H(l) 2.73"], "structure_Å": "Ir1 0.00 0.00 1.21; C2 -1.35 -3.12 1.63; H3 -2.11 -3.51 2.35; H4 -0.54 -3.87 1.57; C5 -0.81 -1.85 2.22; H6 0.00 -2.07 2.93; C7 -1.61 -0.72 2.53; H8 -1.45 -0.25 3.50; C9 -3.02 -0.56 2.07; H10 -3.66 -1.37 2.48; H11 -3.44 0.40 2.42; C12 0.69 0.87 3.03; H13 0.03 0.72 3.88; C14 0.91 2.12 2.38; H15 0.22 2.97 2.44; C16 2.32 2.25 1.97; H17 2.86 2.95 2.64; C18 2.85 0.83 2.01; H19 3.81 0.67 2.53; C20 1.73 -0.01 2.55; H21 1.94 -0.99 2.97; Ir(s) -1.00 -0.34 -1.34; Ir(s) 0.92 1.44 -0.76; Ir(s) 1.46 -1.26 -0.72; Ir(s) -2.62 -3.42 -0.01; Ir(s) -3.28 -0.77 0.01; Ir(s) 2.74 3.19 0.07; Ir(s) 3.35 0.56 -0.01; H(l) -0.46 -5.74 0.27; H(l) 3.85 -2.26 1.62; H(l) 3.03 4.71 1.04"}}, "notes": ["On the clean face, the reactants are still whole on both sides of the saddle, so it only changes how they're bound.", "The two faces' tops are bound in unlike ways, so their difference includes a change of path."], "run_times": ["a search for a fragment's layers with the learned potential PET-MAD (163 atoms): 3,599 s on 16 vCPUs (AMD EPYC).", "anneals by molecular dynamics, and relaxations with a learned potential, and not DFT (130 atoms): 64 s on one shared H100.", "relaxations with a learned potential, and not DFT (130 atoms): 1 s on one shared H100.", "rev-vdW-DF2 relaxation of a slab in our DFT code, 4 runs (130 atoms): 131 to 173 s each on 16 vCPUs (AMD EPYC).", "rev-vdW-DF2 single point on a slab in our DFT code, with a search for lower electronic states, 4 runs (130 to 151 atoms): 121 to 448 s each on 16 vCPUs (AMD EPYC).", "a search for a fragment's poses with the learned potential PET-MAD (141 atoms): 1,799 s on 16 vCPUs (AMD EPYC).", "a search for a step's saddles with the learned potential PET-MAD, 5 runs (141 to 151 atoms): 1,274 to 5,626 s each on 16 vCPUs (AMD EPYC).", "a search for a fragment's poses among spectators with the learned potential PET-MAD (151 atoms): 2,023 s on 16 vCPUs (Intel Xeon).", "rev-vdW-DF2 search for a saddle and its ends in our DFT code, with the learned potential PET-MAD choosing the steps, 3 runs (151 atoms): 2,607 to 4,245 s each on 16 vCPUs (AMD EPYC, Intel Xeon).", "r²SCAN+rVV10 single point on a slab in our DFT code, with a search for lower electronic states, 2 runs (130 to 151 atoms): 386 to 549 s each on 16 vCPUs (Intel Xeon).", "optB88-vdW single point on a slab in our DFT code, with a search for lower electronic states, 2 runs (130 to 151 atoms): 171 to 195 s each on 16 vCPUs (Intel Xeon).", "RPBE single point on a slab in our DFT code, with a search for lower electronic states, 2 runs (130 to 151 atoms): 64 to 70 s each on 16 vCPUs (AMD EPYC).", "rev-vdW-DF2 force constants of an adsorbate by finite differences in our DFT code, 4 runs (151 atoms): 1,288 to 1,410 s each on 16 vCPUs (AMD EPYC)."]}